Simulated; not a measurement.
{"formula": "UNi4Zn", "space_group": "F-43m", "property": "altermagnetism and spin splitting", "method": {"name": "r²SCAN", "program": "dft", "known_error": "Its classing of a given order agreed with a second analysis for all 137 antiferromagnets in our tests, so it is as sure as the calculated order and structure."}, "notes": ["In the calculated order, spins are opposed in half of the U–U pairs at 4.83 Å and in all at 6.83 Å. The real crystal's pattern can be another.", "The values leave out spin–orbit coupling.", "The remaining notes are on the crystal's structure and ground state.", "A partly filled 5f shell has several states in r²SCAN, and a calculation can end in one that is up to 0.1 eV per atom above the lowest, with another gap and another ranking of the magnetic orders. In our tests, r²SCAN's volumes for metals with moments on uranium ran from 4% too small to 7% too large.", "The moments on uranium are the spins alone, without the orbital moment, which opposes the spin and is usually as large or larger. The real moments on uranium, and their order, may be quite different, and in many such metals they vanish.", "DFT can miss strong correlation in the 5f bands of uranium, so the real states at the Fermi level may be quite different.", "r²SCAN can give a metal moments that are too large, or that the real one lacks, and can choose the wrong order."], "caution": "The crystal's structure or ground state is in some doubt; see the notes after the results.", "structure": {"cell": {"a": 6.833}, "sites": [["U", "4a", 0, 0, 0], ["Ni", "16e", 0.6238, 0.6238, 0.6238], ["Zn", "4c", 0.25, 0.25, 0.25]], "relaxed_in": "r²SCAN", "starting_structure": "a calculated one from the Materials Project"}, "values": {"is_altermagnet": false, "largest_spin_moment_within_a_sphere_μB": 1.53}, "ground_state": {"method": "r²SCAN", "program": "dft", "energy_above_hull_meV_per_atom": 0, "magnetic_order": "antiferromagnetic"}, "notes_on_the_results": {"notes": ["It isn't an altermagnet, since a translation takes one spin's atoms to the other's, which makes the two spins' bands the same at every k-point. None of the orders that were searched is one.", "The remaining notes are on the crystal's structure and ground state.", "In its magnetic order, a distortion strains the crystal by up to 0.4% and shifts atoms by up to 0.02 Å, which is averaged out in the structure that is given."]}}